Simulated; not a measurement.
{"subject": "a clean grain boundary", "material": "Au (fcc)", "boundary": "Σ75 (7-51)[11-2] symmetric tilt boundary", "method": "Plane-wave PAW DFT in our DFT code, at 0 K, without vibrations or spin–orbit coupling. The cell is a periodic bicrystal of 52 atoms, with two equivalent boundaries about 13 Å apart. r²SCAN relaxed its atoms (to 0.01 eV/Å, from a shaken start in place of the program's test for saddles) and its third vector, with the other two held at r²SCAN's bulk lattice. The boundary's energy is the bicrystal's excess over the perfect crystal, on the same k-points in the plane. The work of separation is the energy to part one boundary into two faces in the same repeat, so it has no plastic work and no larger reconstruction. The faces are as the cut leaves them, and may keep part of the boundary. r²SCAN relaxed the faces on a coarser mesh, and their energy is on the bicrystal's. The values in PBEsol and RPBE are single points on r²SCAN's structures, scaled evenly to each method's own bulk volume. The bicrystal's mesh has 90 k-points, a Gaussian smearing of 0.15 eV is extrapolated to none, and the smooth cutoff's middle is 450 eV in r²SCAN, 450 eV in PBEsol and 450 eV in RPBE. The search for lower electronic states was on for these energies.", "search": "Potentials only proposed the structures. 8,340 trials, many with annealing, varied the grains' slide and the boundary's number of atoms, in repeats of up to 2 coincidence cells. Most ran on the learned potential NEP89, and the learned potential PET-MAD ranked the best. The first two searches, which were independent, ended on the same energy. r²SCAN relaxed 4 candidates, and this is the lowest that ended soundly, or the simplest within 0.003 J/m² plus 0.7% of it. The cut is the weakest that the potential found among 36 flat and wavy ones, with the two weakest compared in r²SCAN.", "lab_check": "This sort missed its lab check, of clean boundaries in metals. The median of three of our higher-energy boundaries stood for a polycrystal. The energies were measured hot, and ours are at 0 K. Works of separation are unchecked.", "our_tests": "These are of samples from all our crystals. Of 62 boundaries searched again, about three times as long and from other seeds, 4 fell by 3 to 5% in energy and no other by over 1%. In 30, grains 1.7 times as thick changed the energy by 1.3% on average (at most 6.5%), and the excess volume by 0.03 Å (10% of its mean). Relaxing 13 again, with no symmetry and the program's own tolerances and test for saddles, left 12 within 0.5%, while one grain of the other transformed. On six, VASP's r²SCAN was within 3% of our DFT code's in the work of separation, and in the energy within 4%, or 0.003 J/m² for a twin of 0.02.", "doubts": ["Some of these results are doubtful; see the notes after them."], "geometry": {"relation": "The upper grain is the lower one turned by 180° about the boundary's normal.", "disorientation_deg": 23.1, "lower_grain's_directions": {"x": "[11-2]", "y": "[354]"}, "r²SCAN_lattice_constants_A": [4.124, 4.124, 4.124], "in_series": ["symmetric tilt about [11-2], at 23.1° (the tilt angle, which is 0° on (1-10))"]}, "boundary_energy_J_m2": {"r²SCAN": 0.351, "PBEsol": 0.457, "RPBE": 0.296}, "work_of_separation_J_m2": {"r²SCAN": 1.87, "PBEsol": 2.1, "RPBE": 1.1}, "agreement": "The methods agree on the sign of the boundary's energy, and span 46% of r²SCAN's value. The methods agree on the sign of the work of separation, and span 53% of r²SCAN's value.", "r²SCAN_plain_faces": {"about": "r²SCAN relaxed the perfect crystal's slab, 14 Å thick or more and in its smallest repeat, at the flat cut on this plane that the potential found weakest. Where the grains' planes differ, it's the mean of their two slabs. The work to those faces is the work of that cleaving less the boundary's energy.", "work_of_cleaving_the_perfect_crystal_J_m2": 2.19, "work_of_separation_to_those_faces_J_m2": 1.84}, "r²SCAN_form": {"about": "A bond joins atoms within 3.52 Å. An atom is disturbed if its nearest shells, of twelve or more atoms, lie, as a root mean square, over a tenth of the shortest bond from their places in either grain. A hole's radius is the distance from its middle to the nearest nucleus. Counts are for one boundary.", "excess_volume_A3_per_A2": 0.26, "repeat_in_coincidence_cells": 1, "repeat's_area_A2": 36.8, "the_boundary's_plane_is": "a glide plane", "disturbed_atoms_per_nm2": 54.3, "net_bonds_missing_per_nm2": -2.7, "bonds_cut_in_separation_per_nm2": 51.6, "shortest_distances_A": {"bicrystal": {"Au–Au": 2.76}, "bulk": {"Au–Au": 2.92}}, "roomiest_hole's_radius_A": {"bicrystal": 2.04, "bulk": 2.06}}, "r²SCAN_sites": {"about": "The 11 most disturbed of the boundary's unlike sites, and then the bulk's.", "columns": ["element", "height_over_the_boundary_A", "in_each_repeat", "bonds", "shortest_bond_A", "mean_bond_A", "voronoi_volume_A3", "bader_charge_e"], "rows": [["Au", 0.69, 2, 12, 2.76, 2.93, 17.5, -0.01], ["Au", 0.77, 2, 12, 2.82, 2.98, 18.5, 0.01], ["Au", 2.07, 2, 12, 2.76, 2.93, 17.4, -0.01], ["Au", 2.33, 2, 13, 2.81, 3.03, 18.7, 0.02], ["Au", 0.73, 2, 12, 2.85, 2.94, 17.9, 0.01], ["Au", 3.45, 2, 11, 2.76, 2.88, 17.4, -0.02], ["Au", 2.18, 2, 12, 2.85, 2.93, 17.8, 0.0], ["Au", 3.88, 2, 13, 2.82, 3.03, 18.7, 0.02], ["Au", 4.82, 2, 12, 2.78, 2.94, 17.5, -0.01], ["Au", 3.64, 2, 12, 2.84, 2.92, 17.6, 0.0], ["Au", 5.09, 2, 12, 2.84, 2.93, 17.6, -0.01], ["Au", "bulk", null, 12, 2.92, 2.92, 17.5, 0.0]]}, "r²SCAN_other_forms": [{"repeat_in_coincidence_cells": 1, "boundary_energy_J_m2": 0.384, "excess_volume_A3_per_A2": 0.3}, {"repeat_in_coincidence_cells": 2, "boundary_energy_J_m2": 0.405, "excess_volume_A3_per_A2": 0.3}], "r²SCAN_structure": {"about": "The relaxed bicrystal, in Cartesian Å. One boundary lies at z = 12.64, and the other at about 0.", "cell": [[5.051, 0.0, 0.0], [-2.526, 7.291, 0.0], [0.0, 0.0, 25.275]], "atoms": ["Au 0.21 6.84 0.69", "Au -0.35 2.03 0.73", "Au 1.63 4.40 0.77", "Au -2.26 6.81 2.07", "Au 2.17 1.98 2.18", "Au -0.97 4.33 2.33", "Au 0.33 6.74 3.45", "Au -0.39 1.84 3.64", "Au 1.44 4.18 3.88", "Au -2.10 6.47 4.82", "Au 2.06 1.65 5.09", "Au -1.20 3.85 5.46", "Au 0.49 6.00 6.15", "Au 4.56 1.29 6.49", "Au 1.20 3.44 7.18", "Au 2.99 5.64 7.55", "Au 2.10 0.82 7.81", "Au 3.62 3.12 8.75", "Au 0.39 5.45 9.00", "Au 4.72 0.56 9.19", "Au 0.97 2.96 10.31", "Au 2.89 5.31 10.45", "Au 2.26 0.48 10.57", "Au 3.42 2.89 11.87", "Au 0.35 5.26 11.91", "Au 4.84 0.46 11.95", "Au 2.31 0.46 13.33", "Au 2.87 5.26 13.36", "Au 0.89 2.89 13.41", "Au 4.79 0.48 14.71", "Au 0.36 5.31 14.82", "Au 3.50 2.96 14.97", "Au 2.19 0.56 16.09", "Au 2.92 5.45 16.27", "Au 1.09 3.12 16.52", "Au 4.62 0.82 17.46", "Au 0.46 5.64 17.73", "Au 3.73 3.44 18.10", "Au 2.03 1.29 18.78", "Au -2.03 6.00 19.13", "Au 1.32 3.85 19.82", "Au -0.46 1.65 20.18", "Au 0.43 6.47 20.45", "Au -1.09 4.18 21.39", "Au 2.13 1.84 21.64", "Au -2.19 6.74 21.83", "Au 1.56 4.33 22.95", "Au -0.36 1.98 23.09", "Au 0.26 6.81 23.21", "Au -0.89 4.40 24.50", "Au 2.18 2.03 24.55", "Au -2.31 6.84 24.59"]}, "notes_on_the_results": {"doubts": ["Few or none of the search's random starts led straight to this form, so a lower one may well exist.", "With all its atoms free, the cleaved cell's thin grains or its second boundary changed, and r²SCAN's work of separation was 1.59 J/m². So the half of it around that boundary was held, which can leave the work a few per cent high.", "On the final mesh the cleaved cell has a force of 0.3 eV/Å left, counting its held atoms.", "The grains are distorted even in their middles (an atom's neighbours lie up to 0.30 Å from their places), so the two boundaries interact. ", "Its other forms may differ from it only in their grains' thickness.", "77% of the cell's atoms fit neither grain, so this is a wide layer, perhaps of another phase, whose energy needn't be a sharp boundary's and may depend on the cell."]}, "run_times": ["search for the boundary's low forms, on the learned potential NEP89 (in LAMMPS) and the learned potential PET-MAD, 4 runs: 754 to 1,173 s each on 16 vCPUs (AMD EPYC, Intel Xeon).", "r²SCAN relaxation of the bulk, in our DFT code (1 atoms): 11 s on 16 vCPUs (AMD EPYC).", "r²SCAN relaxation of one form of the boundary, with single points of it and of the perfect crystal, in our DFT code, 4 runs (52 to 106 atoms): 245 to 974 s each on 16 vCPUs (AMD EPYC 9755, Intel Xeon).", "r²SCAN single points of the bicrystal and the perfect crystal, in our DFT code, 2 runs (52 to 56 atoms): 771 to 858 s each on 16 vCPUs (AMD EPYC).", "search for the weakest cut, on the learned potential PET-MAD, 2 runs (52 atoms): 87 to 139 s each on 16 vCPUs (AMD EPYC, Intel Xeon).", "r²SCAN relaxation and single point of the cleaved cell, in our DFT code, 4 runs (30 to 52 atoms): 142 to 1,865 s each on 16 vCPUs (AMD EPYC, Intel Xeon).", "PBEsol relaxation of the bulk, in our DFT code (1 atoms): 11 s on 16 vCPUs (AMD EPYC).", "PBEsol single points of the bicrystal and the perfect crystal, in our DFT code (52 atoms): 395 s on 16 vCPUs (AMD EPYC 9R45).", "PBEsol single point of the cleaved cell, in our DFT code (52 atoms): 622 s on 16 vCPUs (Intel Xeon).", "RPBE relaxation of the bulk, in our DFT code (1 atoms): 11 s on 16 vCPUs (AMD EPYC).", "RPBE single points of the bicrystal and the perfect crystal, in our DFT code (52 atoms): 665 s on 16 vCPUs (Intel Xeon).", "RPBE single point of the cleaved cell, in our DFT code (52 atoms): 236 s on 16 vCPUs (AMD EPYC).", "r²SCAN single points of the bicrystal and the perfect crystal, in our DFT code (106 atoms): 937 s on 32 vCPUs (Intel Xeon).", "search for the perfect crystal's weakest flat cut, on the learned potential PET-MAD (30 atoms): 22 s on 8 vCPUs (Intel Xeon)."]}